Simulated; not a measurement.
{"formula": "La3Pd7As4", "space_group": "C2/m", "property": "plasma frequency and Fermi velocity", "method": {"name": "r²SCAN", "program": "The DFT code and BoltzTraP2 26.3.1", "known_error": "In our tests on 28 metals, its plasma frequencies missed the measured ones by 13% in the median and were mostly too high, most of all in the magnets Fe and FeSn, at 1.7 and 2.6 times the measured."}, "notes": ["BoltzTraP2 interpolated the bands from 614 irreducible k-points. The sums over the Fermi surface are at 300 K, without spin–orbit coupling. The plasma frequency is Drude's, unscreened. All electrons are taken to have one mean free path λ, which isn't calculated. Correlations that make electrons heavier are left out."], "caution": "The crystal's structure or ground state is in some doubt; see the notes after the results.", "values": {"plasma_frequency_eV": 2.35, "rms_fermi_velocity_1e5_m_per_s": 3.7, "resistivity_times_mean_free_path_1e-16_ohm_m2": 36.9, "lowest_plasma_frequency_eV": 1.52, "highest_plasma_frequency_eV": 3.02, "resistivity_times_mean_free_path_along_best_axis_1e-16_ohm_m2": 24.0, "resistivity_times_mean_free_path_along_worst_axis_1e-16_ohm_m2": 67.2}, "structure": {"cell": {"a": 16.199, "b": 4.242, "c": 9.377, "beta": 121.7}, "sites": [["La", "2a", 0, 0, 0], ["La", "4i", 0.3163, 0, 0.3573], ["Pd", "2c", 0, 0, 0.5], ["Pd", "4i", 0.1129, 0, 0.3576], ["Pd", "4i", 0.2995, 0, 0.9613], ["Pd", "4i", 0.5144, 0, 0.7327], ["As", "4i", 0.1176, 0, 0.8185], ["As", "4i", 0.3437, 0, 0.7325]], "relaxed_in": "r²SCAN", "starting_structure": "a calculated one from the Alexandria database"}, "ground_state": {"method": "r²SCAN", "program": "dft", "energy_above_hull_meV_per_atom": 18, "magnetic_order": "none"}, "notes_on_the_results": {"notes": ["The plasma frequency is 3.02 eV along b, 2.26 at 13° from a and 1.52 at 13° from the normal to the ab plane, with a root mean square of 2.35. On their own k-mesh, these sums have 0.30 states per eV and atom at the Fermi level.", "The resistivity times λ is 24.0 × 10⁻¹⁶ Ω m² along b, 40.3 at 7° from [10−1] and 67.2 at 27° from [101], with a harmonic mean of 36.9.", "The remaining notes are on the crystal's structure and ground state.", "The crystal's relaxation moved far from the starting structure."]}, "run_times": {"this_property": ["r²SCAN single point with band energies, 5 runs (14 atoms, 189 k-points): from 17 s (bands at 85 k-points) to 71 s (bands at 614 k-points) on 16 vCPUs (AMD EPYC), summing to 3.3 min.", "BoltzTraP2, band interpolation and Boltzmann transport, 3 runs (14 atoms, 6 bands): from 2 s (85 irreducible k-points) to 4 s (614 irreducible k-points) on 4 vCPUs (AMD EPYC), summing to 8 s.", "Together these used 54 vCPU-minutes."]}}